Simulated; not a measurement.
{"formula": "CaPtO3", "space_group": "Cmcm", "property": "the elastic constants, and the bulk, shear and Young's moduli, in a hybrid", "method": {"name": "small strains in a hybrid, starting from the crystal as relaxed in r²SCANh", "program": "dft", "run_in": "r²SCANh", "as_run": ["The DFT code strained the relaxed crystal in r²SCANh. Its stresses are corrected for a coarse k-mesh by runs of r²SCAN."], "in_general": "The crystal is strained slightly along each independent direction, in the hybrid that relaxed it and its own magnetic order. Each cell's atoms are relaxed on a coarse k-mesh, and r²SCAN's change of stress on a fine one corrects for that, except in a magnetic or correlated insulator, or where a strain nearly closes r²SCAN's gap. The moduli are Hill's means at 0 K. The DFT code relaxes the crystal and each strained cell's atoms, and gives the stresses. Our own scripts combine them and fit the constants."}, "notes": ["The DFT code strained the relaxed crystal in r²SCANh. Its stresses are corrected for a coarse k-mesh by runs of r²SCAN."], "structure": {"cell": {"a": 3.124, "b": 9.893, "c": 7.322}, "sites": [["Ca", "4c", 0, 0.2499, 0.25], ["Pt", "4a", 0, 0, 0], ["O", "4c", 0, 0.9176, 0.25], ["O", "8f", 0, 0.3727, 0.5475]], "relaxed_in": "r²SCANh", "starting_structure": "a measured one from the Crystallography Open Database"}, "values": {"bulk_modulus_in_GPa": 176, "shear_modulus_in_GPa": 85, "Young's_modulus_in_GPa": 219}, "notes_on_the_results": {"notes": ["Elastic constants in GPa (atoms relaxed under strains of about 1%, x along a and y in the plane of a and b): C₁₁ = 393, C₁₂ = 105, C₁₃ = 70.6, C₂₂ = 239, C₂₃ = 133, C₃₃ = 352, C₄₄ = 75.0, C₅₅ = 53.3, C₆₆ = 97.4.", "A polycrystal, by Hill's mean: bulk modulus 176 GPa, shear modulus 84.7 GPa, Young's modulus 219 GPa, Poisson's ratio 0.29.", "Held at r²SCANh's lattice and not its own, and with its atoms relaxed, r²SCAN gives a bulk modulus of 178 GPa and a shear modulus of 82.4 GPa."]}, "run_times": {"this_calculation": ["r²SCAN relaxation in a fixed cell for the elastic constants (10 atoms, 162 k-points, 4 steps): 9 s on 4 vCPUs (AMD EPYC).", "r²SCAN relaxation in a fixed cell for the elastic constants, 6 runs (10 atoms, 162 k-points): from 7 s to 20 s (both of those: 4 steps) on 16 vCPUs, summing to 61 s.", "r²SCANh relaxation in a fixed cell for the elastic constants, 6 runs (10 atoms, 48 k-points): from 10 s to 33 s (both of those: 3 steps) on 16 vCPUs, summing to 96 s.", "r²SCAN single point for the elastic constants, 12 runs (10 atoms): from 4 s (48 k-points) to 7 s (162 k-points) on 4 vCPUs (AMD EPYC), summing to 62 s.", "Together these used 47 vCPU-minutes."]}}